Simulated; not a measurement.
{"formula": "Nb2W5Mo5", "space_group": "C2/m", "property": "relaxed structure and formation energy", "method": {"name": "r²SCAN", "program": "dft", "known_error": "On alloys and other crystals with few anions or none in our tests, it missed measured formation enthalpies by 0.05 eV per atom and volumes by 1.5% on average. Its competing phases and elements may have used any of our builds. Put on one zero, their energies agreed within 0.13 meV per atom in nine of ten, but about one magnetic run in fifty ended in another state."}, "notes": ["A learned potential took the relaxation's first steps, and DFT finished it. No distortion of lower symmetry was looked for, except any that an order of spins or orbitals brings, so the crystal may be unstable against one.", "The values with spin–orbit coupling rest on a further run, with no atom moved. All the others leave it out.", "The hull is built from a list of measured and predicted phases of these elements, in the same method. Most of those were relaxed by a learned potential and then loosely by DFT, which in a few left the potential's cell as it was.", "In our tests the cohesive energies of 22 transition metals missed by 0.4 eV per atom on average, and a compound carries its elements' errors in proportion.", "The states at the Fermi level are averaged over about 0.1 eV.", "A label such as W1 counts that element's sites, in the structure's order.", "The formation energy is relative to bcc Nb, bcc W and bcc Mo.", "Our list of phases has no other structure of this formula, so none was compared."], "values": {"formation_energy_eV_per_atom": -0.063, "energy_above_hull_meV_per_atom": 10, "cohesive_energy_eV_per_atom": 6.8, "band_gap_eV": 0.0, "states_at_fermi_level_per_eV_per_atom": 0.43, "unenhanced_sommerfeld_coefficient_mJ_per_K2_per_mol_of_atoms": 1.02, "density_g_per_cm3": 13.64, "volume_Å3_per_atom": 16.07, "magnetic_order": "none", "formation_energy_with_spin_orbit_eV_per_atom": -0.055, "band_gap_with_spin_orbit_eV": 0.0, "states_at_fermi_level_with_spin_orbit_per_eV_per_atom": 0.43, "dimensions_of_bonding": 3, "is_polar": false, "nearest_neighbours_Å": {"Mo–Mo": 2.73, "W–Mo": 2.73, "W–W": 2.74, "Nb–Mo": 2.75}, "neighbours": {"Nb": "6 Mo (1 at 2.75, 4 at 2.76 and 1 at 3.17 Å) and 8 W (3 at 2.77 to 2.78 and 5 at 3.16 to 3.17 Å)", "W1": "8 Mo (6 at 2.76 and 2 at 3.17 Å), 2 W at 2.76 Å and 4 Nb at 3.17 Å", "W2": "8 Mo (3 at 2.73 to 2.74 and 5 at 3.17 to 3.22 Å), 3 W (1 at 2.74, 1 at 2.75 and 1 at 2.76 Å) and 3 Nb (2 at 2.77 and 1 at 3.16 Å)", "W3": "5 W (4 at 2.74 to 2.77 and 1 at 3.16 Å), 6 Mo (3 at 2.75 and 3 at 3.19 Å) and 3 Nb (1 at 2.78 and 2 at 3.17 Å)", "Mo1": "10 W (4 at 2.75, 4 at 3.18 and 2 at 3.19 Å), 2 Mo at 2.75 Å and 2 Nb at 2.76 Å", "Mo2": "4 Mo (1 at 2.73, 1 at 2.75 and 2 at 3.19 Å), 7 W (4 at 2.73 to 2.76 and 3 at 3.19 to 3.22 Å) and 3 Nb (2 at 2.76 and 1 at 3.17 Å)", "Mo3": "6 Mo (3 at 2.73 to 2.74 and 3 at 3.19 to 3.21 Å), 6 W (1 at 2.74, 2 at 2.76 and 3 at 3.17 Å) and 2 Nb at 2.75 and 2.76 Å"}, "lowest_mixture_of_other_formulas": [{"formula": "Nb2W3Mo4", "space_group": "P-3m1", "share_of_atoms": 0.656, "formation_energy_eV_per_atom": -0.096, "structure_is_from": "Alexandria"}, {"formula": "NbW5Mo6", "space_group": "Immm", "share_of_atoms": 0.25, "formation_energy_eV_per_atom": -0.044, "structure_is_from": "Alexandria"}, {"formula": "W", "share_of_atoms": 0.094}], "energy_above_that_mixture_meV_per_atom": 10}, "structure": {"cell": {"a": 9.546, "b": 4.495, "c": 9.532, "beta": 109.4}, "sites": [["Nb", "4i", 0.4167, 0, 0.7509], ["W", "2a", 0, 0, 0], ["W", "4i", 0.0858, 0, 0.7501], ["W", "4i", 0.1649, 0, 0.4985], ["Mo", "2d", 0, 0.5, 0.5], ["Mo", "4i", 0.251, 0, 0.2499], ["Mo", "4i", 0.3322, 0, 0.0013]], "relaxed_in": "r²SCAN", "before_relaxation": {"source": "a calculated one from the Alexandria database", "space_group": "C2/m", "cell": {"a": 9.583, "b": 4.527, "c": 9.567, "beta": 109.41}, "sites": [["Nb", "4i", 0.4168, 0, 0.751], ["W", "2a", 0, 0, 0], ["W", "4i", 0.0855, 0, 0.7502], ["W", "4i", 0.165, 0, 0.4984], ["Mo", "2d", 0, 0.5, 0.5], ["Mo", "4i", 0.2509, 0, 0.2497], ["Mo", "4i", 0.3322, 0, 0.0012]]}}, "notes_on_the_results": {"notes": ["The relaxed crystal is itself among the listed phases, one from Alexandria.", "No lower state came from starting with parallel spins."]}, "run_times": {"relaxation_and_ground_state": ["The learned potential PET-MAD, first guess at the structure, which DFT may not use (12 atoms): 13 s on 4 vCPUs (Intel Xeon).", "r²SCAN single point (12 atoms, 50 k-points, spin-polarised): 6 s on 16 vCPUs (AMD EPYC).", "r²SCAN single point, 4 runs (12 atoms): from 11 s (192 k-points, light settings) to 34 s (192 k-points, spin-polarised, light settings) on 4 vCPUs, summing to 95 s.", "r²SCAN relaxation (12 atoms, 192 k-points, 6 steps): 44 s on 4 vCPUs (Intel Xeon 6975P-C).", "r²SCAN relaxation (12 atoms, 540 k-points, 4 steps): 18 s on 16 vCPUs (AMD EPYC).", "r²SCAN single point with band energies (12 atoms, 240 k-points, bands at 314 k-points): 2.0 min on 4 vCPUs (Intel Xeon Platinum 8259CL).", "r²SCAN single point with density of states (12 atoms, 108 k-points, 864-point k-mesh for the density of states): 32 s on 4 vCPUs (AMD EPYC 9R45).", "r²SCAN+SOC single point with density of states (12 atoms, 108 k-points, 864-point k-mesh for the density of states): 4 s on one H100 GPU.", "Together these used 27 vCPU-minutes and 4 s of an H100."]}}